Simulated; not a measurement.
{"formula": "C2H6KN4O4P", "space_group": "Fdd2", "property": "electric field gradients and quadrupole couplings", "method": {"name": "r²SCAN+rVV10", "program": "dft", "known_error": "In our tests on 74 crystals, 83 quadrupole couplings of various elements lay typically 10% from the measured ones, and within 25% four times in five, though small ones can be far off."}, "notes": ["The gradients are for atoms at rest. Vzz is the tensor's principal value of largest size. A coupling is the size of eQVzz/h, for the isotope's tabulated quadrupole moment Q (Stone, IAEA, INDC(NDS)-0833, 2021). A site's number counts its element's sites in the structure's order.", "Our tests had no ²H, and no ¹⁴N in a molecule. Where water or a CH₃, NH₃ or NH₄ group turns, a measured coupling is an average, and can be far smaller.", "The remaining notes are on the crystal's structure and ground state.", "The gap in r²SCAN+rVV10 is typically 20 to 30% too narrow, by our tests."], "caution": "Some of these results are doubtful; see the notes after them.", "values": {"sites": {"K": {"Vzz_1e21_V_per_m2": -1.01, "asymmetry": 0.06, "isotope": "39K", "quadrupole_coupling_size_MHz": 1.47, "highest_NQR_line_MHz": 0.737}, "C": {"Vzz_1e21_V_per_m2": 2.87, "asymmetry": 0.26}, "P": {"Vzz_1e21_V_per_m2": -5.36, "asymmetry": 0.45}, "O1": {"Vzz_1e21_V_per_m2": -12.3, "asymmetry": 0.92, "isotope": "17O", "quadrupole_coupling_size_MHz": 7.62, "highest_NQR_line_MHz": 2.04}, "O2": {"Vzz_1e21_V_per_m2": 7.39, "asymmetry": 0.25, "isotope": "17O", "quadrupole_coupling_size_MHz": 4.58, "highest_NQR_line_MHz": 1.36}, "N1": {"Vzz_1e21_V_per_m2": -7.34, "asymmetry": 0.32, "Vzz_axis": "at 83° to the line to its nearest atom, an H", "isotope": "14N", "quadrupole_coupling_size_MHz": 3.63, "highest_NQR_line_MHz": 3.01}, "N2": {"Vzz_1e21_V_per_m2": -7.54, "asymmetry": 0.39, "Vzz_axis": "at 89° to the line to its nearest atom, an H", "isotope": "14N", "quadrupole_coupling_size_MHz": 3.73, "highest_NQR_line_MHz": 3.16}, "H1": {"Vzz_1e21_V_per_m2": 3.51, "asymmetry": 0.14, "isotope": "2H", "quadrupole_coupling_size_MHz": 0.242, "highest_NQR_line_MHz": 0.19}, "H2": {"Vzz_1e21_V_per_m2": 2.92, "asymmetry": 0.2, "isotope": "2H", "quadrupole_coupling_size_MHz": 0.202, "highest_NQR_line_MHz": 0.161}, "H3": {"Vzz_1e21_V_per_m2": 3.1, "asymmetry": 0.18, "isotope": "2H", "quadrupole_coupling_size_MHz": 0.214, "highest_NQR_line_MHz": 0.171}}}, "structure": {"cell": {"a": 10.336, "b": 12.542, "c": 10.842}, "sites": [["K", "8a", 0, 0, -0.0043], ["C", "16b", 0.0821, 0.1377, 0.7138], ["P", "8a", 0, 0, 0.3133], ["O", "16b", 0.0178, 0.3607, 0.28], ["O", "16b", 0.032, 0.1003, 0.245], ["N", "16b", 0.0981, 0.2987, 0.9497], ["N", "16b", 0.1219, 0.2288, 0.6562], ["H", "16b", 0.0281, 0.2941, 0.8848], ["H", "16b", 0.0669, 0.2939, 0.679], ["H", "16b", 0.1132, 0.4796, 0.2327]], "relaxed_in": "r²SCAN+rVV10", "starting_structure": "a calculated one from the Materials Project"}, "ground_state": {"method": "r²SCAN+rVV10", "program": "dft", "energy_above_hull_meV_per_atom": 30, "magnetic_order": "none"}, "notes_on_the_results": {"notes": ["By Löwdin's projections, N1's p orbital along the axis of Vzz holds 1.67 electrons, and the two across it 1.29 each on average; N2's p orbital along the axis of Vzz holds 1.68 electrons, and the two across it 1.31 each on average. These counts move charge from anions to cations, so they compare only between sites with like neighbours, and to about 0.03 electron. In our tests such counts followed large changes of a gradient, but not always those of about 10%.", "Where the asymmetry is near 1, Vzz's sign and axis say little."]}, "run_times": {"this_property": ["r²SCAN+rVV10 single point with electric field gradients (36 atoms, 5×5×5 k-mesh): 18 s on 16 vCPUs (AMD EPYC).", "r²SCAN+rVV10 single point (36 atoms, 5×5×5 k-mesh): 21 s on 16 vCPUs (AMD EPYC).", "Together these used 10 vCPU-minutes."]}}